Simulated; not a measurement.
{"formula": "CrB2", "space_group": "P6/mmm", "property": "the elastic constants, and the bulk, shear and Young's moduli", "method": {"name": "small strains, starting from the crystal as relaxed in RPBE", "program": "our DFT code", "run_in": "RPBE", "as_run": ["Our DFT code strained the relaxed crystal, in RPBE."], "in_general": "The cell is strained slightly along each independent direction, its atoms are relaxed, and the elastic constants are read from the stresses, in the ground state's own method and magnetic order. The moduli are Hill's means for a dense polycrystal at 0 K. They say how a perfect crystal gives at first, and nothing of when it yields or breaks. Our DFT code, VASP or ABINIT gives the forces and stresses, and our own scripts fit the constants to them. Outside our DFT code they also relax the atoms, and they correct VASP's stress for its cutoff."}, "notes": ["Our DFT code strained the relaxed crystal, in RPBE."], "structure": {"cell": {"a": 2.976, "c": 3.081}, "sites": [["Cr", "1a", 0, 0, 0], ["B", "2d", "1/3", "2/3", 0.5]], "relaxed_in": "RPBE", "starting_structure": "a measured one from the Crystallography Open Database"}, "values": {"bulk_modulus_in_GPa": 234, "shear_modulus_in_GPa": 180, "Young's_modulus_in_GPa": 430}, "notes_on_the_results": {"notes": ["Elastic constants in GPa (atoms relaxed under strains of about 2%, x along a and y in the plane of a and b, averaged over magnetic domains): C₁₁ = 574, C₁₂ = 120, C₁₃ = 90.7, C₃₃ = 396, C₄₄ = 141.", "A polycrystal, by Hill's mean: bulk modulus 234 GPa, shear modulus 180 GPa, Young's modulus 430 GPa, Poisson's ratio 0.19."]}, "run_times": {"this_calculation": ["Our DFT code, RPBE relaxation in a fixed cell for the elastic constants, 7 runs (6 atoms, 6,578 k-points, spin-polarised): from 16 s (1 step) to 83 s (4 steps) on 16 vCPUs, summing to 5.4 min."]}}